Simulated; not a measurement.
{"what": "The least recoil energy that knocks O off a surface, as in sputtering and in the ion step of plasma atomic layer etching", "surface": "bare TiN(100), then modified (N replaced by O: 8 in the cell, or 11.2 per nm²)", "kick": "It's given to the O atom, along the outward normal.", "series": "Other records change the material, its ending, the modifier, its coverage, the kicked atoms or the angle.", "method": "Born–Oppenheimer molecular dynamics in plane-wave PAW DFT, with r²SCAN in VASP, a cutoff of 400 eV and no dipole correction. It has a shifted 2×2 mesh, Gaussian smearing of 0.2 eV, whose free energy it follows, and the PAW files N, O and Ti_pv.", "search": "The kicked atoms are given one common velocity, and the rest start still, at 0 K. Velocity Verlet moves them on VASP's forces, with no thermostat and a time step that keeps each move under about 0.1 Å. As bonds stretch, the electrons are solved again from spin-polarised starts, and a lower state is taken. A trial near the threshold then goes back to about where that state became the lower. The energy that it still gains is added to the outward motion of the kicked atoms and their ligands. A trial ends once the leading atom has turned back, or has come clear, with whatever it carries, by 2.5 Å more than the covalent radii's sum and at least 4 Å, or by 0.8 Å less once it's over the whole slab and pulled by under 0.2 eV/Å. One that does neither in 1.6 ps or 700 steps, or that nears the slab's next image, counts as not leaving. One that is clear counts as leaving if it has energy to spare. That is its kinetic energy along the normal, less the binding that remains and the numerical drift of the total energy, of which a hot molecule, or one with atoms that weren't kicked, is charged only its rise's share. The binding comes from the slab and the fragment calculated apart, each neutral and as it stands. Kicks are tried until one that takes it off and one that doesn't lie within 6%. That assumes that a stronger kick never does less, which can fail where the atom runs into others or can take them with it. Where that seemed likely, a weaker kick was tried too.", "limits": "This is one site and one direction, and counts only the first flight. What leaves is taken to be neutral, and the electrons stay in their lowest state that was found. Their total spin is free to change, which a real flight may be too quick for, and would then cost more. There are no vibrations, which would spread the threshold, and no spin–orbit coupling, which would lower it for a heavy open-shell atom. It isn't the ion energy at which sputtering begins, since an ion passes on only part of its energy, and that has to be turned outwards.", "check_against_measurements": "Three thresholds in r²SCAN were checked against electron-beam damage. A threshold's largest part is the energy to free an atom, which was checked by 24 elements' cohesive energies, without zero-point or spin–orbit terms. In r²SCAN those are a mean of 0.36 eV (6%) off, and the differences between elements 0.51 eV (25%), of which 94% have the right sign. The three thresholds meet the marks that were set beforehand, and those differences miss theirs, of 20%. Neither check has a surface of this sort, so it's unchecked.", "slab": "Ti₃₂N₂₄O₈, over 71 Å². The slab was cut from the bulk crystal, with 4 atomic layers. The lowest 2 are held at the bulk's places. The modified layer is the lowest, in r²SCAN+rVV10 in our DFT code, of those that learned potentials proposed after 17,335 trial structures. A plasma leaves a layer that is less ordered, and often thicker. Its lattice is r²SCAN+rVV10's, from our DFT code. Its free atoms were relaxed in r²SCAN in VASP, to a largest force of 0.04 eV/Å.", "threshold_in_r²SCAN": {"eV": 9.07, "between_eV": [8.722, 9.202], "found": "where the spare energy vanishes, by interpolation", "the_O_leaves_just_above_it_as": "O", "ratio_to_the_frozen_removal_energy": 1.03}, "the_kicked_atoms": {"about": "In r²SCAN, before the kick. Bonds are judged by distance, up to 1.25 times the covalent radii's sum, but none is counted between a compound's cations, and only one for an H on a non-metal. Bader's charges scatter by about 0.1 e between like atoms.", "kicked_mass_Da": 16.0, "depth_of_the_O_under_the_highest_atom_Å": 0.0, "bonds_to_the_rest_Å": {"O–Ti": [2.06, 2.09, 2.13, 2.13]}, "Bader_charges_e": {"the_kicked_O": -1.34, "mean_of_the_atoms_that_hold_it": {"Ti": 1.46}}}, "frozen_removal_energy": {"about": "The energy to take the kicked atoms far away with every atom frozen, theirs and the slab's, as single points on the r²SCAN structure. The slab and the free atoms are each neutral, and each the lowest that a few starting spins led to. The other methods start from r²SCAN's electronic states, and only rVV10 has long-range dispersion. Nothing relaxes, so it's more than a desorption energy.", "eV": {"r²SCAN": 8.81, "r²SCAN+rVV10": 8.86, "PBEsol": 9.35, "RPBE": 8.3}, "the_methods": "agree that it costs energy", "spread_eV": 1.04, "spread_%_of_r²SCAN's": 11.9, "moments_in_r²SCAN_μB": {"free O": 2, "the slab that is left": 1.38}, "note": "The slab that is left has 0.0 μB in PBEsol and 0.1 μB in RPBE."}, "trials_in_r²SCAN": [{"kick_eV": 8.722, "outcome": "O comes clear, but would fall back", "after_fs": 94, "steps_calculated": 49, "highest_rise_Å": 3.84, "kinetic_energy_along_the_normal_eV": 0.42, "binding_that_remains_eV": 0.8, "spare_eV": -0.37, "gained_by_changes_of_spin_state_eV": 0.58, "drift_of_the_total_energy_%_of_the_kick": -0.1}, {"kick_eV": 9.202, "outcome": "O leaves", "after_fs": 71, "steps_calculated": 46, "highest_rise_Å": 3.71, "kinetic_energy_along_the_normal_eV": 1.0, "binding_that_remains_eV": 0.83, "spare_eV": 0.14, "gained_by_changes_of_spin_state_eV": 0.56, "drift_of_the_total_energy_%_of_the_kick": 0.3}, {"kick_eV": 12.63, "outcome": "O leaves", "after_fs": 41, "steps_calculated": 41, "highest_rise_Å": 3.67, "kinetic_energy_along_the_normal_eV": 4.63, "binding_that_remains_eV": 0.85, "spare_eV": 3.73, "gained_by_changes_of_spin_state_eV": 0.15, "drift_of_the_total_energy_%_of_the_kick": 0.4}], "least_energy_of_a_particle_that_could_give_the_kick": {"about": "By the kinematics of one elastic head-on collision, from the r²SCAN threshold. They hold only for one direct hit from behind the atom, as by an electron that has crossed a thin foil, and aren't thresholds for a plasma's ions.", "an_ion_eV": {"He": 14.2, "Ne": 9.19, "Ar": 11.1, "Kr": 16.8, "Xe": 23.4}, "an_electron_keV": 62.3}, "tests_of_the_method": {"The frozen removal energy in r²SCAN on a shifted 4×4 mesh": {"eV": 8.72, "difference_eV": -0.09, "difference_%": -1.0}}, "structure": {"about": "In Å, with atoms counted from 0.", "cell": [[8.449, 0.0, 0.0], [0.0, 8.449, 0.0], [0.0, 0.0, 21.2]], "symbols": ["Ti", "Ti", "Ti", "Ti", "Ti", "Ti", "Ti", "Ti", "N", "N", "N", "N", "N", "N", "N", "N", "Ti", "Ti", "Ti", "Ti", "Ti", "Ti", "Ti", "Ti", "N", "N", "N", "N", "N", "N", "N", "N", "Ti", "Ti", "Ti", "Ti", "N", "N", "N", "N", "Ti", "Ti", "Ti", "Ti", "Ti", "Ti", "N", "Ti", "Ti", "Ti", "Ti", "N", "N", "O", "O", "O", "Ti", "Ti", "O", "O", "O", "O", "N", "O"], "positions": [[2.112, 4.224, 2.0], [4.224, 6.336, 2.0], [2.112, 0.0, 2.0], [4.224, 2.112, 2.0], [6.336, 4.224, 2.0], [0.0, 6.336, 2.0], [6.336, 0.0, 2.0], [0.0, 2.112, 2.0], [4.224, 4.224, 2.0], [6.336, 6.336, 2.0], [4.224, 0.0, 2.0], [6.336, 2.112, 2.0], [0.0, 4.224, 2.0], [2.112, 6.336, 2.0], [0.0, 0.0, 2.0], [2.112, 2.112, 2.0], [4.224, 4.224, 4.112], [6.336, 6.336, 4.112], [4.224, 0.0, 4.112], [6.336, 2.112, 4.112], [0.0, 4.224, 4.112], [2.112, 6.336, 4.112], [0.0, 0.0, 4.112], [2.112, 2.112, 4.112], [6.336, 4.224, 4.112], [0.0, 6.336, 4.112], [6.336, 0.0, 4.112], [0.0, 2.112, 4.112], [2.112, 4.224, 4.112], [4.224, 6.336, 4.112], [2.112, 0.0, 4.112], [4.224, 2.112, 4.112], [6.432, 4.245, 6.244], [0.0, 6.35, 6.171], [6.334, -0.014, 6.223], [0.0, 2.102, 6.374], [0.0, 4.239, 6.237], [2.095, 6.334, 6.252], [0.0, -0.006, 6.265], [2.134, 2.121, 6.263], [0.0, 0.125, 8.272], [2.002, 2.12, 8.264], [10.564, -0.014, 6.224], [4.224, 2.021, 6.181], [10.466, -4.204, 6.245], [4.224, -2.067, 6.271], [4.224, 0.005, 6.252], [4.224, -0.2, 8.295], [6.446, 2.12, 8.264], [4.224, -3.937, 8.329], [6.137, -2.107, 8.271], [6.315, 2.121, 6.263], [6.353, -2.115, 6.253], [6.311, -4.217, 8.455], [2.118, 8.452, 8.466], [4.224, 2.107, 8.32], [0.0, 4.13, 8.27], [2.31, 6.342, 8.271], [4.224, -2.078, 9.205], [-0.001, 6.335, 8.36], [2.137, 4.232, 8.455], [6.331, 0.003, 8.466], [8.448, 2.128, 8.628], [4.224, -4.271, 6.286]], "held_atoms": [0, 1, 2, 3, 4, 5, 6, 7, 8, 9, 10, 11, 12, 13, 14, 15, 16, 17, 18, 19, 20, 21, 22, 23, 24, 25, 26, 27, 28, 29, 30, 31], "kicked_atoms": [58], "direction_of_the_kick": [0, 0, 1], "moves_of_over_0.2_Å_by_the_end_of_the_trial_at_9.202_eV": {"Ti 45": [0.0, 0.01, 0.23], "Ti 49": [0.0, -0.07, 0.2], "O 58": [0.02, -0.17, 3.71]}}, "run_times": ["r²SCAN relaxation in VASP (64 atoms): 1,088 s on 32 vCPUs (Intel Xeon).", "single point in VASP (r²SCAN), 7 runs (63 to 64 atoms): 180 to 2,175 s each on 32 vCPUs (AMD EPYC, Intel Xeon).", "single points of a free atom or molecule in VASP, in several spin states (r²SCAN) (1 atoms): 37 s on 16 vCPUs (AMD EPYC).", "a leg of a r²SCAN trajectory in VASP, 8 runs (64 atoms): 2,202 to 7,836 s each on 32 vCPUs (AMD EPYC, Intel Xeon).", "single points in VASP (r²SCAN, r²SCAN+rVV10, PBEsol, RPBE), 2 runs (63 to 64 atoms): 181 to 849 s each on 32 vCPUs (AMD EPYC).", "single points of a free atom or molecule in VASP, in several spin states (r²SCAN, r²SCAN+rVV10, PBEsol, RPBE) (1 atoms): 45 s on 16 vCPUs (AMD EPYC).", "r²SCAN single point in VASP, with Bader's charges by critic2 (64 atoms): 155 s on 32 vCPUs (AMD EPYC)."]}